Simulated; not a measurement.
{"formula": "Pd3Cu2Ag", "space_group": "P4/mmm", "property": "orbital make-up of the electronic states", "method": {"name": "r²SCAN, with Löwdin's projections of the states", "program": "our DFT code", "known_error": "In our tests on 61 crystals, our DFT code and VASP agreed within 0.05 eV on a centre and 1 point on a share nine times in ten, but another choice of orbitals often changes a share by 10 to 60% of itself, and typically moves a centre by 0.1 eV, or by 0.3 for an early metal's d and 0.7 for a metal's p."}, "notes": ["Our DFT code projects the states on free atoms' orbitals, made orthogonal by Löwdin's method, and our own script averages over energy, so counts and shares are approximate.", "A shell's centre is the mean energy of the middle 80% of its filled states, over all its element's atoms, and its marks are the means around their 10% and 90% points. Its count includes its share of the bonds, so a formally empty shell has one too.", "Energies are from the Fermi level, and states are counted down to −12 eV. A shell may have gaps between its marks, so its centre is a mean and needn't be a level. Weight in a distant band can pull a mark far out, and the centre too.", "Densities of states are of both spins, and are converged to about 5%, except beside narrow peaks and in dips. Those at the Fermi level are averaged over about 0.1 eV, so beside a steep edge they take in its tail.", "The rest of the states lies in shells that aren't named, such as most elements' outer s, or in no orbital, as between the atoms. Most metals' empty p shells aren't projected on, so their neighbours' counts and shares take in part of that weight."], "values": {"filled_shells": {"Pd 4d": {"electrons_per_atom": 9.5, "centre_eV": -2.35, "lower_mark_eV": -4.5, "upper_mark_eV": -0.6}, "Cu 3d": {"electrons_per_atom": 9.8, "centre_eV": -2.08, "lower_mark_eV": -3.7, "upper_mark_eV": -0.7}, "Ag 4d": {"electrons_per_atom": 9.8, "centre_eV": -4.33, "lower_mark_eV": -5.5, "upper_mark_eV": -2.3}}, "states_at_the_fermi_level_per_eV_per_atom": 0.47, "mean_states_per_eV_per_atom_in_ranges_from_the_fermi_level": {"−1.5 to 0 eV": 1.96, "−0.3 to 0 eV": 0.82, "0 to 0.3 eV": 0.39, "0 to 1.5 eV": 0.26}, "shares_at_the_fermi_level_percent": {"Pd 4d": 53, "Cu 3d": 18, "Ag 4d": 2, "the rest": 27}, "states_at_the_fermi_level_per_eV_per_atom_of_its_element": {"Pd 4d": 0.5, "Cu 3d": 0.25, "Ag 4d": 0.063}}, "structure": {"cell": {"a": 2.807, "c": 10.788}, "sites": [["Pd", "1a", 0, 0, 0], ["Pd", "2g", 0, 0, 0.3113], ["Cu", "2h", 0.5, 0.5, 0.1561], ["Ag", "1d", 0.5, 0.5, 0.5]], "relaxed_in": "r²SCAN", "starting_structure": "a calculated one from the Alexandria database"}, "ground_state": {"method": "r²SCAN", "program": "our DFT code", "energy_above_hull_meV_per_atom": 14, "magnetic_order": "none"}, "notes_on_the_results": {"notes": ["Within 1.5 eV of the Fermi level the density of states, per eV and atom and averaged over about 0.1 eV, is highest (2.84) at −1.15 eV. Within 1.5 eV of the Fermi level it is lowest (0.21) at the upper end of that range."]}, "run_times": {"this_property": ["Our DFT code, r²SCAN single point with density of states (6 atoms, 676 k-points, 3,174-point k-mesh for the density of states): 37 s on 4 vCPUs (AMD EPYC)."]}}